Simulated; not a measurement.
{"material": "amorphous SiO₂/largely crystalline HfO₂ with an oxide layer of 50% Be and 50% Sn", "family": "dipole layers between amorphous silica and largely crystalline hafnia", "design": {"dopant": "Sn", "codopant": "Be", "share": 50}, "added_cations_1e14_per_cm2": {"Be": 3.63, "Sn": 3.63}, "method": "Learned potentials made this structure. NEP89 quenched the two films, and PET-MAD relaxed them, and then, with every mass set to 25 u, melted the middle of the stack at 5000 K, held it at 3200 K for 4.5 ps, cooled it to 1400 K in 9 ps and then to 100 K, and relaxed it. r²SCAN at 500 eV (PAW, Γ point, dipole correction) then relaxed it for up to 12 steps, towards 0.12 eV/Å. Atoms tagged 0 stayed where the potentials put them, and those tagged 2 moved as one body. The undoped stacks' and crystalline oxides' values were calculated beforehand in the DFT code, with the same PAW files. A threshold shift is the vacuum step of a blank, which is the same stack with a layer of HfO₂, less this stack's.", "check_against_measurements": "This method missed its check: for six elements, differences between mean shifts were 0.32 V off, where 0.25 was allowed and predicting no change gives 0.44. That supports a large change's direction, and not its size. The other quantities are unchecked. No measured shift was compared for Be. No measured shift was compared for Sn.", "limits": "There is no silicon channel, gate metal or fixed charge, and the layer was put at the interface by hand. The potentials have no explicit long-range electrostatics. PET-MAD's energies favour large dipoles more than r²SCAN's do, so it probably exaggerates differences between layers. The slab's free faces can set its gap. The melt's height is fixed by an assumed volume for each oxide, which the added thickness mostly repeats.", "note": "This is one small glass. Its step scatters from glass to glass by 0.6 to 1.2 V, depending on the layer, so only the mean of many is a prediction. A state's shares are as the DFT code divides it among the atoms, and another division would give other shares.", "zero_of_the_shifts": "The blank only adds HfO₂ to HfO₂, which should shift nothing, yet its vacuum step lies 0.26 ± 0.05 V from that of the stack with no layer, for an unknown cause. So the zero of these shifts is unsure by about that much, and those from the blank were mostly more negative than the measured ones.", "threshold_shift_of_all_cells_V": {"mean": -0.002, "standard_error": 0.074, "cells": 120, "mean_from_the_stack_with_no_layer": 0.257}, "r2SCAN": {"vacuum_step_hafnia_less_silica_eV": -1.778, "slab_gap_eV": 3.337, "highest_filled_state_shares": {"Si": 0.02, "O": 0.94, "Hf": 0.01, "Sn": 0.0, "Be": 0.02}, "lowest_empty_state_shares": {"Si": 0.01, "O": 0.54, "Hf": 0.14, "Sn": 0.29, "Be": 0.02}, "threshold_shift_V": 0.25, "largest_force_left_eV_per_angstrom": 0.098, "dopants": {"Be": {"effective_coordination_number": 3.36, "oxygen_bond_angstrom": 1.579, "share_of_its_oxygens_on_Si": 0.36, "share_of_its_oxygens_on_Hf": 0.55}, "Sn": {"effective_coordination_number": 4.87, "oxygen_bond_angstrom": 2.02, "share_of_its_oxygens_on_Si": 0.25, "share_of_its_oxygens_on_Hf": 0.8}}, "Si_O_Si_bridges": 41, "oxygens_on_one_Si": 14, "O_O_bonds": 0}, "structure_from_the_learned_potentials": {"cell_angstrom": [10.5, 10.5, 29.0], "elements": "Si O O O O O O O O O Si O Si O O Si Si Si O O O O Si O O O O O Si O O Si O O O Si Si O O O O O O O O Si O Si O O Si Si Si O Si Si Si Si O O Si O O Si O O O Si O O Si O O O Hf Hf Hf O O Hf Hf O O O O Hf O O O Hf O O Hf O O O Hf O O Hf Hf Hf O Hf O O O O Hf O Hf O O O Hf Hf O O O O Hf O Hf O Hf O O O O Hf O O O O O O O Hf O O O O Hf Hf O Sn O O O Be O Sn Be Be Be O Sn Sn O O O O O O", "tags": "10111111100010110000100100100100111111000100100010111111100011001100011121121111111122221112121212122121122122222111212221212212122211211121122211111111111111111111", "positions_angstrom": [[6.54, 4.431, 11.967], [1.604, 3.578, 8.887], [8.815, 1.678, 9.956], [4.047, 3.604, 15.301], [7.358, 5.81, 12.102], [8.055, 9.626, 10.012], [7.337, 0.641, 11.977], [5.664, 4.558, 10.59], [5.456, 9.627, 10.874], [5.848, 6.997, 9.25], [1.526, 3.075, 7.354], [8.261, 9.441, 5.623], [8.384, 1.831, 11.529], [1.726, 1.472, 7.289], [9.716, 6.968, 12.019], [10.054, 6.549, 10.479], [8.939, 3.014, 6.269], [4.393, 4.19, 7.296], [9.164, 0.213, 7.746], [5.529, 4.785, 6.238], [5.796, 6.132, 15.918], [5.599, 0.946, 6.452], [9.341, 0.075, 6.128], [0.451, 10.121, 10.621], [7.541, 5.536, 7.807], [2.897, 3.779, 6.691], [2.239, 10.395, 17.397], [0.413, 10.182, 5.867], [8.28, 0.438, 9.067], [2.515, 5.36, 10.658], [4.138, 5.215, 8.529], [7.196, 8.347, 6.255], [1.882, 2.964, 11.358], [7.384, 8.45, 12.232], [3.67, 1.047, 10.703], [0.295, 0.263, 12.157], [1.33, 9.079, 9.715], [5.522, 4.323, 13.248], [1.435, 9.415, 8.107], [3.192, 10.084, 6.218], [8.231, 4.339, 5.566], [9.828, 1.599, 12.218], [5.116, 2.912, 7.992], [6.744, 0.899, 8.781], [8.612, 6.727, 9.779], [7.1, 5.345, 6.248], [7.702, 2.66, 7.293], [7.386, 6.855, 8.751], [2.876, 9.082, 10.259], [7.171, 6.848, 5.568], [2.825, 1.758, 11.926], [4.864, 5.833, 9.91], [4.967, 9.339, 18.915], [7.623, 3.225, 11.821], [4.147, 10.108, 10.051], [8.185, 7.101, 12.565], [7.02, 9.705, 11.28], [1.708, 10.411, 6.85], [7.702, 8.119, 7.785], [9.097, 1.572, 5.477], [2.81, 1.317, 16.792], [3.96, 0.945, 15.732], [4.488, 10.1, 8.447], [6.295, 1.896, 7.59], [0.681, 7.578, 9.898], [1.809, 0.69, 12.579], [5.653, 8.899, 6.273], [4.717, 10.113, 6.838], [10.487, 3.394, 6.78], [3.784, 2.309, 13.152], [1.47, 4.179, 10.36], [0.03, 4.983, 10.476], [4.748, 5.911, 23.522], [0.038, 0.681, 18.444], [1.892, 4.221, 15.347], [6.186, 9.414, 21.996], [7.686, 4.106, 19.337], [3.132, 2.082, 18.241], [6.957, 9.284, 15.437], [6.352, 0.46, 16.245], [8.104, 7.771, 19.433], [10.041, 0.228, 15.946], [6.484, 5.923, 19.83], [1.174, 9.247, 19.765], [2.306, 5.913, 23.471], [0.936, 2.413, 21.99], [9.998, 9.412, 23.522], [5.072, 0.664, 21.704], [1.246, 5.893, 19.779], [2.336, 4.147, 19.266], [8.847, 6.147, 16.466], [10.321, 7.663, 21.708], [2.565, 7.668, 19.398], [5.073, 7.662, 21.709], [3.608, 9.703, 19.715], [10.322, 4.164, 21.706], [0.408, 9.322, 17.369], [2.306, 2.413, 23.464], [7.885, 1.121, 17.368], [8.852, 4.161, 23.099], [6.189, 2.412, 22.001], [8.18, 0.967, 19.444], [9.998, 5.912, 23.522], [5.463, 6.083, 18.109], [6.897, 7.606, 17.82], [5.072, 4.161, 21.708], [2.348, 0.66, 21.509], [9.024, 5.737, 19.196], [0.937, 5.914, 21.996], [2.306, 9.416, 23.469], [3.6, 4.16, 23.096], [7.557, 2.415, 23.478], [7.6, 4.158, 21.515], [1.593, 2.216, 16.14], [10.49, 6.04, 17.752], [9.449, 4.958, 14.885], [7.6, 0.668, 21.515], [9.117, 2.731, 19.079], [7.599, 7.662, 21.514], [4.747, 9.412, 23.52], [3.6, 0.661, 23.094], [5.338, 10.415, 17.807], [6.186, 5.911, 21.998], [6.663, 2.368, 19.891], [3.601, 7.661, 23.098], [7.557, 9.416, 23.469], [6.247, 9.176, 19.886], [2.35, 4.164, 21.51], [8.417, 6.912, 14.167], [8.851, 7.662, 23.098], [10.0, 2.411, 23.519], [10.321, 0.662, 21.704], [3.794, 5.521, 19.074], [9.713, 3.888, 16.679], [4.747, 2.41, 23.523], [1.303, 2.488, 19.949], [1.549, 7.531, 17.726], [2.011, 0.648, 19.41], [7.557, 5.914, 23.471], [9.613, 7.948, 18.015], [0.84, 6.022, 15.474], [2.349, 7.662, 21.514], [0.937, 9.413, 21.994], [8.852, 0.662, 23.099], [1.619, 4.603, 17.488], [9.958, 1.961, 16.981], [6.034, 2.065, 15.081], [7.79, 4.083, 14.596], [8.75, 9.599, 19.701], [1.166, 7.413, 14.742], [10.196, 9.767, 13.232], [7.413, 7.423, 15.865], [4.417, 2.034, 14.721], [10.388, 9.804, 14.707], [4.046, 3.874, 13.537], [2.885, 4.911, 13.602], [2.864, 6.418, 12.296], [6.065, 4.107, 15.458], [4.456, 6.764, 11.226], [0.522, 8.611, 15.467], [0.386, 3.775, 14.226], [6.432, 4.279, 17.634], [4.387, 7.89, 18.346], [1.965, 7.632, 13.447]]}, "structure_after_r2SCAN": {"cell_angstrom": [10.5, 10.5, 29.0], "elements": "Si O O O O O O O O O Si O Si O O Si Si Si O O O O Si O O O O O Si O O Si O O O Si Si O O O O O O O O Si O Si O O Si Si Si O Si Si Si Si O O Si O O Si O O O Si O O Si O O O Hf Hf Hf O O Hf Hf O O O O Hf O O O Hf O O Hf O O O Hf O O Hf Hf Hf O Hf O O O O Hf O Hf O O O Hf Hf O O O O Hf O Hf O Hf O O O O Hf O O O O O O O Hf O O O O Hf Hf O Sn O O O Be O Sn Be Be Be O Sn Sn O O O O O O", "tags": "10111111100010110000100100100100111111000100100010111111100011001100011121121111111122221112121212122121122122222111212221212212122211211121122211111111111111111111", "positions_angstrom": [[6.642, 4.384, 11.874], [1.604, 3.578, 8.887], [8.869, 1.646, 9.949], [4.238, 3.428, 15.21], [7.429, 5.779, 12.015], [8.064, 9.612, 9.99], [7.37, 0.614, 11.958], [5.752, 4.503, 10.508], [5.475, 9.587, 10.878], [5.848, 6.997, 9.25], [1.526, 3.075, 7.354], [8.261, 9.441, 5.623], [8.449, 1.779, 11.52], [1.726, 1.472, 7.289], [9.804, 6.933, 11.94], [10.089, 6.503, 10.395], [8.939, 3.014, 6.269], [4.393, 4.19, 7.296], [9.164, 0.213, 7.746], [5.529, 4.785, 6.238], [6.001, 5.928, 15.787], [5.599, 0.946, 6.452], [9.341, 0.075, 6.128], [0.494, 10.059, 10.612], [7.541, 5.536, 7.807], [2.897, 3.779, 6.691], [2.418, 10.198, 17.232], [0.413, 10.182, 5.867], [8.28, 0.438, 9.067], [2.414, 5.375, 10.689], [4.138, 5.215, 8.529], [7.196, 8.347, 6.255], [1.917, 2.921, 11.318], [7.443, 8.413, 12.199], [3.679, 0.998, 10.658], [0.355, 0.192, 12.142], [1.36, 9.025, 9.69], [5.69, 4.22, 13.191], [1.435, 9.415, 8.107], [3.192, 10.084, 6.218], [8.231, 4.339, 5.566], [9.876, 1.516, 12.219], [5.116, 2.912, 7.992], [6.744, 0.899, 8.781], [8.621, 6.73, 9.763], [7.1, 5.345, 6.248], [7.702, 2.66, 7.293], [7.386, 6.855, 8.751], [2.906, 9.011, 10.241], [7.171, 6.848, 5.568], [2.859, 1.718, 11.883], [4.922, 5.787, 9.881], [5.209, 9.119, 18.752], [7.743, 3.204, 11.758], [4.163, 10.057, 10.043], [8.27, 7.067, 12.464], [7.044, 9.676, 11.263], [1.708, 10.411, 6.85], [7.702, 8.119, 7.785], [9.097, 1.572, 5.477], [3.021, 1.097, 16.606], [4.144, 0.729, 15.526], [4.488, 10.1, 8.447], [6.295, 1.896, 7.59], [0.7, 7.526, 9.793], [1.858, 0.653, 12.568], [5.653, 8.899, 6.273], [4.717, 10.113, 6.838], [10.487, 3.394, 6.78], [3.876, 2.252, 13.064], [1.442, 4.146, 10.363], [-0.024, 4.913, 10.412], [5.064, 5.694, 23.348], [0.246, 0.533, 18.358], [2.003, 4.041, 15.208], [6.503, 9.197, 21.821], [7.926, 3.92, 19.154], [3.392, 1.856, 18.043], [7.174, 9.084, 15.31], [6.541, 0.26, 16.081], [8.355, 7.523, 19.257], [10.232, 0.116, 15.882], [6.76, 5.714, 19.656], [1.422, 9.05, 19.587], [2.622, 5.696, 23.297], [1.253, 2.196, 21.816], [10.315, 9.196, 23.348], [5.388, 0.447, 21.53], [1.532, 5.688, 19.631], [2.608, 3.961, 19.104], [9.018, 5.894, 16.296], [10.637, 7.446, 21.533], [2.797, 7.45, 19.212], [5.389, 7.445, 21.535], [3.857, 9.492, 19.552], [10.638, 3.947, 21.532], [0.561, 9.15, 17.315], [2.622, 2.197, 23.289], [8.043, 0.849, 17.247], [9.169, 3.945, 22.925], [6.506, 2.196, 21.826], [8.536, 0.749, 19.235], [10.315, 5.696, 23.348], [5.695, 5.871, 17.946], [7.113, 7.4, 17.683], [5.388, 3.945, 21.534], [2.664, 0.444, 21.334], [9.286, 5.51, 19.02], [1.254, 5.697, 21.822], [2.623, 9.2, 23.295], [3.916, 3.944, 22.922], [7.874, 2.199, 23.304], [7.916, 3.942, 21.341], [1.799, 2.016, 15.984], [10.726, 5.825, 17.519], [9.643, 4.865, 14.594], [7.916, 0.451, 21.341], [9.38, 2.622, 18.661], [7.915, 7.446, 21.34], [5.064, 9.195, 23.345], [3.916, 0.444, 22.92], [5.506, 10.166, 17.601], [6.503, 5.695, 21.824], [7.025, 2.152, 19.731], [3.918, 7.444, 22.923], [7.873, 9.199, 23.295], [6.501, 8.967, 19.709], [2.666, 3.948, 21.336], [8.561, 6.79, 14.042], [9.168, 7.445, 22.924], [10.317, 2.195, 23.345], [10.637, 0.445, 21.53], [4.08, 5.291, 18.951], [10.255, 3.758, 16.32], [5.064, 2.193, 23.348], [1.59, 2.284, 19.781], [1.77, 7.359, 17.562], [2.299, 0.449, 19.242], [7.874, 5.697, 23.297], [9.82, 7.681, 17.827], [0.999, 5.887, 15.371], [2.666, 7.446, 21.339], [1.253, 9.196, 21.82], [9.169, 0.446, 22.924], [1.931, 4.454, 17.34], [10.249, 1.854, 16.857], [6.212, 1.888, 14.921], [8.04, 3.85, 14.544], [9.026, 9.368, 19.458], [1.3, 7.298, 14.71], [10.264, 9.669, 13.196], [7.618, 7.228, 15.753], [4.593, 1.884, 14.584], [10.496, 9.667, 14.66], [4.209, 3.786, 13.507], [3.1, 4.862, 13.604], [2.934, 6.339, 12.306], [6.274, 3.907, 15.323], [4.504, 6.642, 11.222], [0.586, 8.454, 15.41], [0.613, 3.774, 13.867], [6.664, 4.062, 17.485], [4.626, 7.661, 18.205], [2.07, 7.588, 13.429]]}, "run_times": ["melt and quench of 2 cells with the learned potential PET-MAD, 64 runs (164 atoms): 2,167 to 7,486 s each on 4 vCPUs (AMD EPYC, Intel Xeon).", "r²SCAN relaxation, 128 runs (164 atoms): 135 to 988 s each on 16 vCPUs (AMD EPYC, Intel Xeon).", "HSE06 single point, 4 runs (164 atoms): 730 to 1,393 s each on 16 vCPUs (AMD EPYC, Intel Xeon)."]}